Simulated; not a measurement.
{"formula": "MgIn2O4", "space_group": "P4_122", "property": "Seebeck coefficient against doping and temperature", "of": {"carriers": "holes"}, "method": {"name": "Boltzmann equation at a constant relaxation time, on HSE06's bands with spin–orbit coupling, as our own script fitted them to its levels and r²SCAN's", "program": "The DFT code and BoltzTraP2 26.3.1", "known_error": "In our only tests with gaps over 1 eV in r²SCAN, on three oxides and TiCoSb, whose gaps reach 2.2 eV, it fell short of all 14 measured coefficients, typically by a third. Our checks add no k-points between the lines that a note describes, so a value can occasionally be off by several times what they show, above all where many bands cross near an edge, as in a supercell."}, "notes": ["Each mass is that of one parabolic band with as many holes and the same conductivity or Seebeck coefficient.", "The values without an axis are for grains of all orientations side by side.", "While one sign of carrier conducts, the coefficient depends on how the relaxation time changes with energy, and not on its length. The second set of values has scattering in proportion to the density of states, which in doped crystals missed measurements by more, nearly always falling short, and sometimes had the wrong sign.", "Doping only moves the Fermi level in the static crystal's bands, which is crude at 10²¹ per cm³. Phonon drag and polarons are left out, and whether the crystal can be so doped or so heated isn't calculated.", "The remaining notes are on the crystal's structure and ground state.", "The gap of an oxide of Zn, Cd, In or tetravalent Sn in r²SCAN is often half the real one."], "caution": "Some of these results are doubtful; see the notes after them.", "structure": {"cell": {"a": 6.278, "c": 8.883}, "sites": [["Mg", "4a", 0, 0.2371, 0], ["In", "4b", 0.5, 0.2374, 0], ["In", "4c", 0.2485, 0.2485, 0.375], ["O", "8d", 0.0137, 0.2434, 0.7644], ["O", "8d", 0.2447, 0.4752, 0.9946]], "relaxed_in": "r²SCAN", "starting_structure": "a calculated one from the Open Quantum Materials Database"}, "values": {"net_doping_per_cm3": [1e+18, 1e+19, 1e+20, 1e+21], "seebeck_coefficient_microvolt_per_K": {"300 K": [758, 559, 362, 171], "600 K": [827, 629, 431, 234], "900 K": [862, 663, 465, 267]}, "seebeck_coefficient_with_scattering_by_density_of_states_microvolt_per_K": {"300 K": [703, 504, 308, 126], "600 K": [794, 595, 397, 205], "900 K": [841, 642, 444, 249]}, "seebeck_coefficient_by_axis_microvolt_per_K": {"a": {"300 K": [752, 553, 356, 163], "600 K": [818, 620, 421, 224], "900 K": [853, 655, 456, 258]}, "c": {"300 K": [796, 598, 402, 220], "600 K": [868, 670, 471, 273], "900 K": [892, 693, 495, 296]}}, "conductivity_over_relaxation_time_1e18_per_ohm_m_s": {"300 K": [0.009, 0.09, 0.89, 8.0], "600 K": [0.0061, 0.06, 0.6, 5.7], "900 K": [0.0046, 0.046, 0.46, 4.4]}, "conductivity_over_relaxation_time_by_axis_1e18_per_ohm_m_s": {"a": {"300 K": [0.012, 0.12, 1.2, 10], "600 K": [0.0074, 0.074, 0.73, 6.8], "900 K": [0.0054, 0.054, 0.54, 5.1]}, "c": {"300 K": [0.0036, 0.036, 0.35, 3.5], "600 K": [0.0034, 0.034, 0.34, 3.4], "900 K": [0.0031, 0.031, 0.31, 3.0]}}, "fermi_level_below_the_valence_band_top_eV": {"300 K": [-0.17, -0.11, -0.05, 0.02], "600 K": [-0.4, -0.28, -0.16, -0.03], "900 K": [-0.64, -0.46, -0.28, -0.1]}, "conductivity_mass_in_electron_masses": {"300 K": [3.1, 3.1, 3.2, 3.5], "600 K": [4.7, 4.7, 4.7, 5.0], "900 K": [6.1, 6.1, 6.1, 6.4]}, "seebeck_mass_in_electron_masses": {"300 K": [7.7, 7.7, 7.7, 7.4], "600 K": [6.6, 6.6, 6.6, 6.4], "900 K": [5.8, 5.8, 5.8, 5.6]}, "highest_power_factor_over_relaxation_time_1e10_W_per_m_K2_s": {"300 K": 23, "600 K": 31, "900 K": 31}, "doping_at_that_power_factor_per_cm3": {"300 K": 9e+20, "600 K": 1e+21, "900 K": 1e+21}, "seebeck_coefficient_at_that_power_factor_microvolt_per_K": {"300 K": 177, "600 K": 234, "900 K": 267}, "gap_of_these_bands_eV": 3.05}, "ground_state": {"method": "r²SCAN", "program": "dft", "energy_above_hull_meV_per_atom": 27, "magnetic_order": "none"}, "notes_on_the_results": {"notes": ["The bands are r²SCAN's, corrected by a fit to HSE06's own levels at 36 k-points. Near the edges the fit misses a point that is left out of it by about 3 meV, on average.", "The bands have a gap of 3.05 eV, against a gap of 2.10 eV in r²SCAN with spin–orbit coupling.", "Within 0.3 eV of their top, the valence bands have maxima at X (2 valleys), at Γ (one valley, 0.02 eV lower), at Γ (one valley, 0.06 eV lower), at Z (one valley, 0.07 eV lower) and further off at other points. Valleys with a barrier of under 15 meV between them count as one. Where two bands cross, the interpolation can make the crossing look like a valley.", "The sums count the calculated bands' states within 1.2 eV of the band edges, with BoltzTraP2's limit on the Fermi function's argument (fd._FD_XMAX) set to 60. For the second set, our script finds the mean squared velocity at each energy in bins of 0.005 meV, on up to eight randomly shifted k-meshes.", "BoltzTraP2 interpolated the bands from 220 k-points that symmetry leaves distinct, and misses further points near the edges by about 1 meV. The crystal's lattice planes lie up to 8.9 Å apart, so each k-point near a band edge was put on a line of 12 across the zone, at right angles to those planes. As a check, the sums were repeated with lines of half as many, and with a Fourier series that is smoother from one line to the next, each time with other random shifts. That changes the given tables of Seebeck coefficients and conductivities by 3% or less, with a coefficient's size taken as at least 86 μV/K and at most 500.", "The highest power factor is sought among the dopings of 10¹⁷ to 10²¹ per cm³ that give the coefficient the carriers' own sign, and leave the Fermi level within 0.5 eV of the gap. At 600 and 900 K it is still rising at one of those limits."]}, "run_times": {"this_property": ["r²SCAN+SOC single point with band energies, 6 runs (28 atoms, 36 k-points): from 18 s (bands at 3 k-points) to 54 s (bands at 42 k-points) on 16 vCPUs (AMD EPYC), summing to 3.7 min.", "Gaussian-process model of a hybrid's correction to the bands, 3 runs: 1 to 2 s each on 4 vCPUs (AMD EPYC), summing to 4 s.", "HSE06+SOC single point with band energies, 5 runs (28 atoms, 18 k-points, bands at 6 k-points, light settings): 1.7 to 2.1 min each on 32 vCPUs (AMD EPYC), summing to 9.6 min.", "r²SCAN+SOC single point with band energies, 2 runs (28 atoms, 36 k-points): 1.9 min (bands at 65 k-points) and 19 min (bands at 64 k-points) on 16 vCPUs (Intel Xeon).", "BoltzTraP2, band interpolation and Boltzmann transport, 3 runs (28 atoms, 42 bands): from 30 s to 50 s (both of those: 220 irreducible k-points) on 4 vCPUs (AMD EPYC), summing to 2.0 min.", "BoltzTraP2, band interpolation and search for valleys (28 atoms, 42 bands, 97 irreducible k-points): 3 s on 4 vCPUs (AMD EPYC).", "Together these used 12 vCPU-hours."]}}